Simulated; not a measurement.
{"formula": "La4YMg5", "space_group": "P4/mmm", "property": "orbital make-up of the electronic states", "method": {"name": "r²SCAN, with Löwdin's projections of the states", "program": "our DFT code", "known_error": "In our tests on 61 crystals, our DFT code and VASP agreed within 0.05 eV on a centre and 1 point on a share nine times in ten, but another choice of orbitals often changes a share by 10 to 60% of itself, and typically moves a centre by 0.1 eV, or by 0.3 for an early metal's d and 0.7 for a metal's p."}, "notes": ["Our DFT code projects the states on free atoms' orbitals, made orthogonal by Löwdin's method, and our own script averages over energy, so counts and shares are approximate.", "A shell's centre is the mean energy of the middle 80% of its filled states, over all its element's atoms, and its marks are the means around their 10% and 90% points. Its count includes its share of the bonds, so a formally empty shell has one too.", "Energies are from the Fermi level, and states are counted down to −12 eV, or −17 for La 5d and Y 4d. A shell may have gaps between its marks, so its centre is a mean and needn't be a level. Weight in a distant band can pull a mark far out, and the centre too.", "Densities of states are of both spins, and are converged to about 5%, except beside narrow peaks and in dips. Those at the Fermi level are averaged over about 0.1 eV, so beside a steep edge they take in its tail.", "The rest of the states lies in shells that aren't named, such as most elements' outer s, or in no orbital, as between the atoms. Most metals' empty p shells aren't projected on, so their neighbours' counts and shares take in part of that weight.", "The d shells of La and Y are wide enough to take in part of the neighbours' states, so their weight in the filled states and at the Fermi level can be too high.", "The f shell of La is empty in the free atom, so its count is mixed in from other states, and its weight in the filled states and at the Fermi level depends much on the projection."], "caution": "The crystal's structure or ground state is in some doubt; see the notes after the results.", "values": {"filled_shells": {"La 5d": {"electrons_per_atom": 2.8, "centre_eV": -1.09, "lower_mark_eV": -2.7, "upper_mark_eV": -0.2}, "La 4f": {"electrons_per_atom": 0.1, "centre_eV": -0.62, "lower_mark_eV": -1.7, "upper_mark_eV": -0.1}, "Y 4d": {"electrons_per_atom": 2.4, "centre_eV": -1.05, "lower_mark_eV": -2.7, "upper_mark_eV": -0.1}}, "states_at_the_fermi_level_per_eV_per_atom": 1.0, "mean_states_per_eV_per_atom_in_ranges_from_the_fermi_level": {"−1.5 to 0 eV": 0.92, "−0.3 to 0 eV": 1.02, "0 to 0.3 eV": 1.07, "0 to 1.5 eV": 1.01}, "shares_at_the_fermi_level_percent": {"La 5d": 63, "Y 4d": 15, "La 4f": 5, "the rest": 17}, "states_at_the_fermi_level_per_eV_per_atom_of_its_element": {"La 5d": 1.58, "La 4f": 0.11, "Y 4d": 1.52}}, "structure": {"cell": {"a": 3.941, "c": 19.775}, "sites": [["La", "2g", 0, 0, 0.1946], ["La", "2g", 0, 0, 0.3974], ["Y", "1a", 0, 0, 0], ["Mg", "1d", 0.5, 0.5, 0.5], ["Mg", "2h", 0.5, 0.5, 0.0907], ["Mg", "2h", 0.5, 0.5, 0.2962]], "relaxed_in": "r²SCAN", "starting_structure": "a calculated one from the Alexandria database"}, "ground_state": {"method": "r²SCAN", "program": "our DFT code", "energy_above_hull_meV_per_atom": 4, "magnetic_order": "ferrimagnetic", "kind_of_order_is_decided_in_this_method": false}, "notes_on_the_results": {"notes": ["Within 1.5 eV of the Fermi level the density of states, per eV and atom and averaged over about 0.1 eV, is highest (1.64) at the upper end of that range. Within 1.5 eV of the Fermi level it is lowest (0.28) at +0.65 eV.", "The remaining notes are on the crystal's structure and ground state.", "The magnetic order is undecided, since the lowest states are too close to rank with confidence. DFT often gives a metal weak moments that the real one lacks, so this one's may not be real."]}, "run_times": {"this_property": ["Our DFT code, r²SCAN single point with density of states, 2 runs (10 atoms, 1,156-point k-mesh for the density of states, spin-polarised): 54 s (243 k-points) and 68 s (588 k-points) on 16 vCPUs (AMD EPYC)."]}}